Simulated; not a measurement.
{"material": "amorphous SiO₂/largely crystalline HfO₂ with an oxide layer of 75% Lu and 25% Rb", "family": "dipole layers between amorphous silica and largely crystalline hafnia", "design": {"dopant": "Rb", "codopant": "Lu", "share": 75}, "added_cations_1e14_per_cm2": {"Lu": 5.44, "Rb": 1.81}, "method": "Learned potentials made this structure. NEP89 quenched the two films, and PET-MAD relaxed them, and then, with every mass set to 25 u, melted the middle of the stack at 5000 K, held it at 3200 K for 4.5 ps, cooled it to 1400 K in 9 ps and then to 100 K, and relaxed it. r²SCAN at 500 eV (PAW, Γ point, dipole correction) then relaxed it for up to 12 steps, towards 0.12 eV/Å. Atoms tagged 0 stayed where the potentials put them, and those tagged 2 moved as one body. The undoped stacks' and crystalline oxides' values were calculated beforehand in the DFT code, with the same PAW files. A threshold shift is the vacuum step of a blank, which is the same stack with a layer of HfO₂, less this stack's.", "check_against_measurements": "This method missed its check: for six elements, differences between mean shifts were 0.32 V off, where 0.25 was allowed and predicting no change gives 0.44. That supports a large change's direction, and not its size. The other quantities are unchecked. No measured shift was compared for Lu. No measured shift was compared for Rb.", "limits": "There is no silicon channel, gate metal or fixed charge, and the layer was put at the interface by hand. The potentials have no explicit long-range electrostatics. PET-MAD's energies favour large dipoles more than r²SCAN's do, so it probably exaggerates differences between layers. The slab's free faces can set its gap. The melt's height is fixed by an assumed volume for each oxide, which the added thickness mostly repeats.", "note": "This is one small glass. Its step scatters from glass to glass by 0.6 to 1.2 V, depending on the layer, so only the mean of many is a prediction. A state's shares are as the DFT code divides it among the atoms, and another division would give other shares.", "zero_of_the_shifts": "The blank only adds HfO₂ to HfO₂, which should shift nothing, yet its vacuum step lies 0.26 ± 0.05 V from that of the stack with no layer, for an unknown cause. So the zero of these shifts is unsure by about that much, and those from the blank were mostly more negative than the measured ones.", "threshold_shift_of_all_cells_V": {"mean": -0.663, "standard_error": 0.092, "cells": 127, "mean_from_the_stack_with_no_layer": -0.401}, "r2SCAN": {"vacuum_step_hafnia_less_silica_eV": -0.059, "slab_gap_eV": 4.049, "highest_filled_state_shares": {"O": 0.95, "Si": 0.0, "Hf": 0.05, "Lu": 0.0, "Rb": 0.0}, "lowest_empty_state_shares": {"O": 0.68, "Si": 0.2, "Hf": 0.03, "Lu": 0.04, "Rb": 0.04}, "threshold_shift_V": -1.356, "largest_force_left_eV_per_angstrom": 0.069, "dopants": {"Lu": {"effective_coordination_number": 4.9, "oxygen_bond_angstrom": 2.178, "share_of_its_oxygens_on_Si": 0.41, "share_of_its_oxygens_on_Hf": 0.7}, "Rb": {"effective_coordination_number": 7.15, "oxygen_bond_angstrom": 3.064, "share_of_its_oxygens_on_Si": 0.81, "share_of_its_oxygens_on_Hf": 0.38}}, "Si_O_Si_bridges": 42, "oxygens_on_one_Si": 12, "O_O_bonds": 0}, "structure_from_the_learned_potentials": {"cell_angstrom": [10.5, 10.5, 29.0], "elements": "O O O O O Si Si O Si Si Si O Si Si O O O Si O Si Si O O Si Si Si O O O O O Si O O O O O O O O Si O O O Si O O O O O O O O Si O O O Si Si O Si Si Si O Si O Si O O O O O Hf O O O Hf O Hf O O O O O O O Hf O O O Hf Hf O O O O Hf O O O O O O Hf Hf O Hf O Hf O O Hf O O Hf Hf O O Hf O Hf O Hf O Hf O Hf O O Hf O Hf O O Hf O O O O O O O Hf Hf O Lu Lu O O O Lu Rb O Rb O Lu O Lu O O Lu O", "tags": "101011000000111100101101001100010011001110100001010111001011010010110110211222221212112212212221212111111112222111222112211211122212121221211211111111111111111111", "positions_angstrom": [[1.973, 7.184, 14.539], [6.463, 9.793, 5.211], [8.519, 6.26, 12.162], [7.145, 3.904, 5.592], [7.307, 3.952, 11.749], [9.473, 0.708, 9.037], [5.062, 9.721, 6.049], [4.737, 3.018, 6.135], [2.286, 0.317, 6.129], [1.471, 7.931, 7.398], [6.609, 5.971, 8.484], [3.157, 4.156, 7.865], [0.674, 7.616, 15.399], [2.335, 7.408, 10.209], [1.621, 8.156, 8.972], [7.83, 5.362, 15.848], [5.326, 6.929, 8.11], [5.747, 4.28, 6.327], [9.594, 9.176, 12.262], [3.699, 2.698, 7.325], [0.307, 9.278, 11.245], [5.172, 2.562, 11.113], [3.79, 0.089, 5.493], [6.262, 2.869, 12.29], [8.681, 3.822, 6.16], [6.807, 9.943, 8.479], [10.225, 10.012, 9.865], [3.553, 9.219, 15.653], [4.597, 8.189, 5.94], [6.177, 4.528, 7.878], [0.676, 4.201, 8.504], [3.987, 2.192, 10.072], [8.748, 3.639, 7.78], [8.982, 10.395, 5.272], [1.152, 7.824, 11.274], [6.871, 5.917, 10.064], [1.889, 9.407, 6.841], [8.011, 6.479, 7.764], [9.835, 2.16, 9.702], [7.827, 0.569, 9.087], [2.181, 4.393, 9.132], [4.516, 2.015, 8.544], [7.11, 1.528, 12.717], [9.978, 0.842, 7.488], [9.97, 1.032, 5.872], [5.452, 10.163, 7.588], [8.366, 7.775, 5.449], [2.742, 3.278, 10.189], [2.732, 6.909, 7.146], [3.869, 7.843, 10.583], [0.962, 0.732, 5.265], [1.458, 10.247, 11.86], [3.334, 0.745, 10.344], [2.969, 0.317, 11.858], [9.45, 2.54, 5.513], [2.49, 1.681, 7.002], [6.096, 8.228, 12.421], [7.912, 9.303, 5.79], [5.151, 8.757, 11.18], [6.099, 9.28, 9.904], [9.066, 6.73, 6.504], [7.979, 5.25, 11.072], [4.341, 6.862, 6.8], [4.889, 5.607, 5.895], [7.059, 1.025, 14.305], [9.337, 5.275, 5.822], [9.737, 3.654, 9.052], [7.613, 2.28, 15.174], [0.046, 7.358, 6.834], [2.3, 5.796, 9.951], [9.246, 4.682, 10.196], [7.828, 9.237, 7.424], [9.434, 9.4, 22.249], [3.39, 4.123, 17.925], [4.224, 7.093, 17.728], [0.047, 0.65, 21.969], [6.765, 7.65, 23.34], [5.614, 2.4, 23.779], [4.174, 2.398, 22.259], [2.806, 9.392, 23.721], [9.19, 9.452, 20.175], [0.362, 5.9, 23.785], [6.236, 4.37, 17.802], [5.614, 5.903, 23.779], [4.061, 0.868, 18.008], [8.839, 4.225, 18.186], [6.766, 4.151, 23.345], [2.805, 5.895, 23.733], [4.043, 9.428, 20.2], [0.047, 4.148, 21.972], [9.431, 2.4, 22.252], [3.231, 7.611, 19.48], [2.769, 0.648, 21.774], [5.294, 4.148, 21.963], [2.806, 2.39, 23.738], [1.713, 6.357, 19.366], [9.433, 5.9, 22.248], [0.046, 3.654, 16.326], [0.362, 2.397, 23.789], [9.15, 2.176, 20.134], [6.623, 2.284, 19.41], [3.729, 2.457, 20.056], [9.667, 7.32, 14.822], [4.957, 2.692, 18.322], [6.082, 6.566, 17.226], [8.823, 7.31, 17.664], [2.232, 10.143, 16.716], [5.296, 7.646, 21.954], [4.177, 5.896, 22.258], [2.772, 7.636, 21.773], [8.053, 2.404, 23.717], [9.553, 5.477, 16.797], [2.679, 4.052, 15.284], [4.092, 5.849, 20.195], [1.514, 7.645, 23.358], [1.512, 4.145, 23.365], [8.022, 4.15, 21.76], [2.189, 1.424, 15.697], [6.418, 3.924, 15.599], [8.022, 0.654, 21.76], [6.763, 0.651, 23.342], [6.732, 6.349, 19.235], [2.896, 0.511, 19.562], [8.053, 9.401, 23.71], [2.472, 4.58, 19.73], [8.719, 0.625, 17.796], [7.842, 0.507, 19.606], [2.77, 4.138, 21.781], [0.363, 9.398, 23.786], [4.179, 9.396, 22.251], [2.225, 9.242, 18.534], [1.514, 0.646, 23.36], [5.038, 2.66, 16.307], [0.05, 7.651, 21.964], [7.555, 4.47, 19.617], [5.614, 9.4, 23.772], [8.054, 5.904, 23.712], [1.041, 3.643, 18.776], [8.024, 7.648, 21.757], [7.136, 9.221, 18.691], [1.424, 1.217, 18.141], [5.292, 0.65, 21.957], [1.879, 3.078, 16.881], [8.275, 7.685, 19.622], [6.536, 8.135, 15.95], [9.925, 2.344, 18.25], [3.834, 2.263, 14.549], [5.164, 5.629, 15.654], [0.855, 6.473, 16.612], [5.556, 3.452, 13.654], [8.268, 9.241, 16.737], [10.428, 1.209, 13.842], [9.058, 5.859, 20.181], [0.789, 5.359, 12.766], [4.214, 9.769, 12.182], [8.265, 8.005, 13.266], [0.599, 9.167, 15.97], [5.208, 9.084, 14.484], [2.937, 1.553, 12.836], [7.857, 10.11, 14.575], [3.072, 6.021, 16.04], [5.484, 0.654, 14.545]]}, "structure_after_r2SCAN": {"cell_angstrom": [10.5, 10.5, 29.0], "elements": "O O O O O Si Si O Si Si Si O Si Si O O O Si O Si Si O O Si Si Si O O O O O Si O O O O O O O O Si O O O Si O O O O O O O O Si O O O Si Si O Si Si Si O Si O Si O O O O O Hf O O O Hf O Hf O O O O O O O Hf O O O Hf Hf O O O O Hf O O O O O O Hf Hf O Hf O Hf O O Hf O O Hf Hf O O Hf O Hf O Hf O Hf O Hf O O Hf O Hf O O Hf O O O O O O O Hf Hf O Lu Lu O O O Lu Rb O Rb O Lu O Lu O O Lu O", "tags": "101011000000111100101101001100010011001110100001010111001011010010110110211222221212112212212221212111111112222111222112211211122212121221211211111111111111111111", "positions_angstrom": [[1.617, 7.19, 14.266], [6.463, 9.793, 5.211], [8.407, 6.181, 12.181], [7.145, 3.904, 5.592], [7.227, 3.863, 11.591], [9.454, 0.705, 9.031], [5.062, 9.721, 6.049], [4.737, 3.018, 6.135], [2.286, 0.317, 6.129], [1.471, 7.931, 7.398], [6.609, 5.971, 8.484], [3.157, 4.156, 7.865], [0.383, 7.663, 15.189], [2.245, 7.371, 10.202], [1.573, 8.148, 8.964], [7.49, 5.454, 15.591], [5.326, 6.929, 8.11], [5.747, 4.28, 6.327], [9.437, 9.083, 12.18], [3.699, 2.698, 7.325], [0.184, 9.182, 11.208], [5.074, 2.442, 11.058], [3.79, 0.089, 5.493], [6.147, 2.849, 12.2], [8.681, 3.822, 6.16], [6.807, 9.943, 8.479], [10.153, 9.969, 9.828], [3.225, 9.242, 15.411], [4.597, 8.189, 5.94], [6.177, 4.528, 7.878], [0.676, 4.201, 8.504], [3.884, 2.116, 10.035], [8.748, 3.639, 7.78], [8.982, 10.395, 5.272], [1.01, 7.724, 11.221], [6.854, 5.936, 10.054], [1.889, 9.407, 6.841], [8.011, 6.479, 7.764], [9.83, 2.155, 9.699], [7.807, 0.589, 9.065], [2.173, 4.374, 9.125], [4.516, 2.015, 8.544], [6.988, 1.527, 12.663], [9.978, 0.842, 7.488], [9.97, 1.032, 5.872], [5.452, 10.163, 7.588], [8.366, 7.775, 5.449], [2.676, 3.23, 10.16], [2.732, 6.909, 7.146], [3.777, 7.833, 10.526], [0.962, 0.732, 5.265], [1.348, 10.131, 11.82], [3.168, 0.672, 10.183], [2.815, 0.281, 11.718], [9.45, 2.54, 5.513], [2.49, 1.681, 7.002], [5.931, 8.185, 12.343], [7.912, 9.303, 5.79], [5.048, 8.754, 11.098], [6.063, 9.272, 9.872], [9.066, 6.73, 6.504], [7.925, 5.201, 11.047], [4.341, 6.862, 6.8], [4.889, 5.607, 5.895], [6.804, 1.05, 14.241], [9.337, 5.275, 5.822], [9.737, 3.652, 9.05], [7.313, 2.305, 15.13], [0.046, 7.358, 6.834], [2.278, 5.767, 9.944], [9.228, 4.682, 10.185], [7.828, 9.237, 7.424], [8.879, 9.485, 21.986], [2.924, 4.223, 17.623], [3.74, 7.161, 17.487], [-0.508, 0.735, 21.706], [6.211, 7.734, 23.076], [5.06, 2.485, 23.516], [3.62, 2.483, 21.996], [2.251, 9.476, 23.458], [8.71, 9.544, 19.921], [-0.193, 5.985, 23.522], [5.797, 4.454, 17.601], [5.06, 5.988, 23.516], [3.539, 0.938, 17.749], [8.405, 4.327, 17.881], [6.212, 4.236, 23.082], [2.25, 5.98, 23.47], [3.479, 9.519, 19.936], [-0.507, 4.233, 21.709], [8.877, 2.485, 21.988], [2.672, 7.686, 19.232], [2.214, 0.733, 21.511], [4.74, 4.233, 21.7], [2.251, 2.475, 23.475], [1.173, 6.422, 19.168], [8.878, 5.985, 21.984], [-0.346, 3.768, 15.994], [-0.192, 2.482, 23.526], [8.644, 2.278, 19.841], [6.122, 2.319, 19.136], [3.19, 2.543, 19.779], [9.342, 7.283, 14.759], [4.47, 2.76, 18.083], [5.599, 6.648, 17.042], [8.523, 7.39, 17.494], [1.915, 10.222, 16.437], [4.741, 7.731, 21.69], [3.623, 5.981, 21.995], [2.217, 7.721, 21.51], [7.499, 2.489, 23.454], [9.208, 5.616, 16.544], [2.311, 4.088, 14.969], [3.57, 5.932, 19.916], [0.96, 7.73, 23.095], [0.958, 4.23, 23.102], [7.468, 4.235, 21.497], [1.874, 1.489, 15.405], [6.13, 3.988, 15.469], [7.467, 0.739, 21.496], [6.208, 0.736, 23.079], [6.295, 6.428, 18.986], [2.342, 0.592, 19.298], [7.499, 9.486, 23.446], [1.974, 4.646, 19.46], [8.262, 0.675, 17.552], [7.353, 0.574, 19.345], [2.215, 4.223, 21.518], [-0.191, 9.483, 23.523], [3.624, 9.481, 21.988], [1.722, 9.323, 18.237], [0.96, 0.731, 23.097], [4.698, 2.702, 16.103], [-0.504, 7.736, 21.701], [7.131, 4.527, 19.34], [5.06, 9.485, 23.509], [7.5, 5.989, 23.448], [0.58, 3.708, 18.46], [7.47, 7.733, 21.494], [6.677, 9.266, 18.446], [0.913, 1.29, 17.796], [4.738, 0.735, 21.694], [1.439, 3.132, 16.587], [7.834, 7.752, 19.393], [6.193, 8.162, 15.771], [9.444, 2.421, 17.943], [3.546, 2.378, 14.335], [4.808, 5.657, 15.444], [0.58, 6.564, 16.43], [5.383, 3.505, 13.487], [7.916, 9.276, 16.567], [10.104, 1.167, 13.632], [8.583, 5.915, 19.929], [0.596, 5.153, 12.715], [4.107, 9.793, 12.059], [8.024, 7.972, 13.19], [0.304, 9.24, 15.636], [4.922, 9.128, 14.319], [2.766, 1.582, 12.594], [7.595, 10.126, 14.466], [2.718, 6.028, 15.79], [5.217, 0.702, 14.391]]}, "run_times": ["melt and quench of 2 cells with the learned potential PET-MAD, 64 runs (162 atoms): 2,003 to 5,338 s each on 4 vCPUs (AMD EPYC, Intel Xeon).", "r²SCAN relaxation, 128 runs (162 atoms): 145 to 901 s each on 16 vCPUs (AMD EPYC, Intel Xeon).", "HSE06 single point, 4 runs (162 atoms): 586 to 920 s each on 16 vCPUs (AMD EPYC, Intel Xeon)."]}